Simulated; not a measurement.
{"material": "amorphous Si₅₈Al₄₂ oxide", "nominal_atomic_percent": {"Al": 15.05, "O": 64.16, "Si": 20.79}, "how_its_cells_were_made": "The learned potential PET-MAD-S 1.6 cooled 6 melts of about 101 atoms (starting temperature 3700 to 4300 K) at 82 to 95 K/ps, with its pressure corrected to DFT's, to 45% of their starting temperature, and then to 300 K in a few ps. VASP, in r²SCAN+rVV10 without spin, then relaxed each glass's atoms and volume at 0 K. Springs kept the hot anions from pairing. So fast a quench leaves more disorder than a real glass has, and the composition may really crystallise or unmix.", "cell": "Number 4 of 6. One cell's values scatter about the glass's.", "atoms_in_the_cell": {"Al": 14, "O": 63, "Si": 21}, "structure": {"method": "A learned potential's quench, last relaxed in r²SCAN+rVV10 by our DFT code.", "cubic_cell_side_angstrom": 11.298, "positions_angstrom": {"Al": [[3.81, 9.8, 9.96], [9.21, 6.17, 7.06], [8.02, 10.52, 2.49], [5.83, 0.84, 10.05], [2.89, 11.28, 1.39], [6.29, 1.51, 5.49], [1.5, 4.68, 4.25], [5.76, 9.79, 0.61], [1.2, 8.23, 8.72], [6.37, 2.73, 7.7], [4.3, 4.48, 3.18], [9.7, 3.77, 3.87], [10.98, 4.45, 1.48], [6.87, 4.63, 5.32]], "O": [[2.01, 6.28, 3.78], [2.36, 1.61, 1.23], [1.3, 3.97, 1.09], [4.14, 3.51, 1.51], [6.7, 8.89, 7.86], [2.74, 2.02, 7.69], [5.37, 4.54, 4.48], [2.28, 7.55, 1.35], [1.91, 8.8, 7.24], [7.76, 5.63, 6.38], [8.19, 8.8, 2.6], [9.12, 9.65, 10.89], [6.99, 1.4, 8.75], [6.01, 8.24, 1.33], [9.29, 3.91, 2.04], [0.5, 1.77, 6.63], [2.27, 8.85, 10.22], [9.35, 1.83, 7.62], [5.54, 2.22, 11.01], [1.62, 10.16, 1.12], [10.33, 5.09, 0.02], [11.03, 8.99, 9.17], [6.88, 10.97, 10.86], [7.64, 6.23, 2.08], [4.29, 8.3, 5.87], [7.39, 0.43, 6.25], [5.44, 10.07, 4.44], [9.1, 0.89, 10.04], [2.66, 3.63, 3.29], [4.35, 0.23, 9.09], [9.24, 7.26, 10.37], [9.07, 7.77, 7.68], [5.62, 1.36, 3.95], [10.02, 0.09, 5.82], [5.11, 1.63, 6.93], [5.36, 4.88, 10.93], [3.52, 10.81, 6.74], [6.65, 3.78, 1.64], [5.41, 8.98, 10.27], [4.17, 8.81, 8.35], [1.05, 6.51, 8.69], [8.34, 9.37, 5.8], [7.82, 5.12, 10.17], [11.23, 4.48, 3.37], [4.16, 10.64, 0.22], [6.96, 3.03, 6.09], [3.67, 8.35, 3.38], [8.03, 4.43, 3.94], [3.7, 11.23, 2.88], [0.02, 8.22, 0.31], [5.97, 4.12, 8.53], [8.65, 10.48, 8.18], [6.17, 7.58, 3.92], [9.92, 5.32, 8.7], [9.84, 2.66, 5.12], [5.87, 6.67, 9.05], [8.8, 0.23, 1.32], [10.84, 5.69, 6.52], [8.27, 0.07, 3.91], [0.9, 3.92, 8.16], [1.85, 3.9, 5.77], [4.14, 5.97, 2.35], [6.23, 10.8, 2.08]], "Si": [[6.28, 5.22, 9.64], [8.56, 11.12, 11.12], [1.54, 8.71, 0.5], [7.01, 7.72, 2.48], [2.49, 3.11, 1.71], [1.54, 2.94, 7.02], [10.26, 1.62, 6.26], [5.21, 11.24, 3.32], [0.19, 5.37, 7.98], [8.51, 10.93, 5.4], [5.67, 8.23, 8.86], [10.2, 8.55, 10.47], [5.46, 3.57, 0.54], [3.41, 9.17, 6.9], [3.85, 0.84, 7.58], [7.82, 4.66, 2.31], [2.99, 7.02, 2.72], [8.25, 9.09, 7.39], [4.92, 8.53, 4.38], [9.35, 5.67, 10.22], [8.55, 0.76, 8.51]]}}, "density": {"method": "The volume that VASP's r²SCAN+rVV10 gave after the learned potential's quench.", "known_error": "It was 4% from the measured density (root mean square) in 45 oxide glasses and dense films.", "g_per_cm3": 2.27}, "thermal_conductivity": {"method": "Calculated by the harmonic theory of Allen and Feldman, in r²SCAN+rVV10 without spin, by our plane-wave PAW DFT code. That relaxed the cell's atoms again at its volume, to 0.003 eV/Å, and found its force constants by perturbation theory, at 500 eV and Γ. They were interpolated to 4×4×4 wavevectors, with the long-ranged forces of the Born charges. A mode's diffusivity sums its couplings to the others by the heat flux, and we gave that sum's delta function a Gaussian's standard deviation of 1.5 meV, which is four spacings of the lower half of the modes. The modes have Bose–Einstein statistics, and the structure is frozen at every temperature. Anharmonicity, the long free paths of sound waves, any electrons' heat and a film's interfaces are left out.", "known_error": "It usually reads low, and it failed its check on films. For about 55 bulk oxide glasses at room temperature, it gave a median 0.8 of the measured value, and 0.65 to 1.1 for eight in ten. About a quarter of those were measured as diffusivities, which we multiplied by our own heat capacities. For 19 oxide and nitride films the median was 0.8 too, but that range was 0.5 to 1.6, and it predicted the changes between one laboratory's films no better than assuming none. In–Zn and In–Ga–Zn oxides read 0.45 to 0.75, and no oxide of Hf or Zr could be checked. Other temperatures are nearly unchecked, and the cold values can be much lower still, as Si₃N₄'s was at 100 K.", "at_300_k_w_per_m_k": 0.9, "along_x_y_and_z_at_300_k_w_per_m_k": [0.868, 0.949, 0.883], "by_temperature_w_per_m_k": {"100 K": 0.42, "150 K": 0.603, "200 K": 0.733, "250 K": 0.829, "300 K": 0.9, "400 K": 0.998, "500 K": 1.06, "600 K": 1.1}}, "dielectric_response": {"method": "Perturbation theory in r²SCAN+rVV10 by our DFT code, on a shifted 2×2×2 mesh, with the ions' part from the harmonic modes at Γ. One soft mode can dominate that part in a cell.", "known_error": "These weren't themselves checked against measurements. In 356 oxide cells both constants were a median 2% above those of a method in VASP, whose static constant erred by about 25% against measured oxides. That one was 1.6 to 1.8 times too high for five of nine films with much La or Zr, and only 0.4 to 0.6 of the four highest measured constants, those of Nb₂O₅, SrTa₂O₆, LaLuO₃ and a bismuth borate.", "electronic_dielectric_constant": 2.21, "static_dielectric_constant": 4.34, "mean_born_charges_e": {"Al": 2.62, "O": -1.63, "Si": 3.13}}, "run_times": ["r²SCAN+rVV10 relaxation, perturbation theory with a field and Allen–Feldman sums in our DFT code (98 atoms): 397 s on 16 vCPUs (AMD EPYC)."]}